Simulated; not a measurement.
{"formula": "CuPaSn2S5", "space_group": "Cmc2_1", "property": "spin–orbit splittings at the band edges", "method": {"name": "r²SCAN with spin–orbit coupling", "program": "dft", "known_error": "In our tests on 11 semiconductors with no atom heavier than tellurium, r²SCAN's split-off energies were typically 5% under the measured ones (in Carrier and Wei, arXiv:cond-mat/0403409), while its gaps are usually too narrow, and its spin splittings have had only one test against measurement (Sakano et al., arXiv:1205.3005)."}, "notes": ["The bands, and so the gap, were made self-consistent with spin–orbit coupling, with no atom moved.", "Coordinates of k are in the reciprocal axes of the conventional cell.", "The remaining notes are on the crystal's structure and ground state.", "Few compounds of Pa have been made, so a missing competing phase is likelier than usual.", "r²SCAN+rVV10 puts Cu's and Ag's filled d levels too high, so such a compound's gap is typically 0.6 to 1.1 eV too narrow, and can close.", "With spin–orbit coupling a gap in r²SCAN+rVV10 is usually too narrow, so it needn't be nearer the real one than the gap without."], "caution": "Some of these results are doubtful; see the notes after them.", "values": {"r²SCAN_gap_without_the_coupling_eV": 0.56, "r²SCAN_gap_with_the_coupling_eV": 0.4, "valence_top_at": "Γ", "conduction_bottom_at": "near k = (0.47, 0.69, 0)", "valence_spin_splitting_meV": 0, "valence_spin_splitting_coefficient_α_eV_Å": "under 0.05", "conduction_spin_splitting_meV": 14, "conduction_spin_splitting_coefficient_α_eV_Å": 0.12}, "structure": {"cell": {"a": 3.973, "b": 17.651, "c": 12.042}, "sites": [["Cu", "4a", 0, 0.0703, 0], ["Pa", "4a", 0, 0.2961, 0.4274], ["Sn", "4a", 0, 0.3821, 0.8012], ["Sn", "4a", 0, 0.4131, 0.1702], ["S", "4a", 0, 0.0081, 0.1667], ["S", "4a", 0, 0.1446, 0.4452], ["S", "4a", 0, 0.1931, 0.0693], ["S", "4a", 0, 0.2254, 0.7826], ["S", "4a", 0, 0.4449, 0.401]], "relaxed_in": "r²SCAN+rVV10", "starting_structure": "a calculated one from the Alexandria database"}, "ground_state": {"method": "r²SCAN+rVV10", "program": "dft", "energy_above_hull_meV_per_atom": 29, "magnetic_order": "none"}, "notes_on_the_results": {"notes": ["r²SCAN's gap with the coupling, 0.40 eV, is well under HSE06's with spin–orbit coupling, 1.08, which can make the spin splittings many times too large.", "Without the coupling, neither edge is a threefold level that lies clear of the other bands, so no split-off energy is given.", "Spins at the valence edge: the band's two branches lie within 1 meV of each other. Near Γ they have no splitting that is linear in k, or one with a coefficient under 0.05 eV Å. The fit gives about 0.013, which is too small to be resolved here.", "Spins at the conduction edge: the next level's spin isn't opposed to the edge's. The edge and the nearest level with an opposed spin lie 14 meV apart. The edge lies 0.082 Å⁻¹ from the zone-boundary point k = (0.5, 0.5, 0), where time reversal makes them meet, and 3.3 meV lower than the band there. Near that point they part by 2αk, with a linear coefficient α of 0.12 eV Å roughly along [1 0 0] and next to nothing across it. The spins keep mostly to one axis, along [1 3 0]. Their component along it makes up 100% of their squared length, with each direction of k weighted by its splitting squared. But the spin–orbit field that splits the branches keeps less to one axis than the spins do, since they follow it more fully along some axes than along others. The field's share, which is the largest α² over the sum of α² along α's three principal axes, is 95%, and counts as the overall share. Rashba's pattern makes up 49% of the spins' squared length, with the same weights."]}, "run_times": {"this_property": ["r²SCAN single point, 2 runs (18 atoms): 18 s (24 k-points) and 27 s (120 k-points) on 4 vCPUs (AMD EPYC).", "r²SCAN single point with band energies, 2 runs (18 atoms, 81 k-points): 13 s (bands at 14 k-points) and 22 s (bands at 87 k-points) on 16 vCPUs (AMD EPYC).", "r²SCAN+SOC single point with band energies (18 atoms, 40 k-points, with a search for the band edges over many further k-points): 78 s on 16 vCPUs (AMD EPYC).", "Together these used 33 vCPU-minutes."]}}